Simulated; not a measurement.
{"formula": "Bi4MgTe7", "space_group": "P-3m1", "property": "infrared spectrum", "method": {"name": "r²SCAN+rVV10, from the harmonic vibrations at Γ and the Born charges, with the response to a field in r²SCAN", "program": "dft", "known_error": "In our tests of r²SCAN on 200 measured infrared and Raman lines of 41 crystals, half of the frequencies were within 1.6% and nine in ten within 7%, soft ones worst, but no intensity was compared with a measurement."}, "notes": ["By symmetry, the optical modes are 5A1g + 5Eg, seen in Raman spectra alone; and 6A2u + 6Eu, seen in infrared spectra alone.", "Only a few kinds of bond are examined in naming a mode's motion, so it may also stretch others.", "The lines are at their harmonic, transverse frequencies. Stability away from Γ wasn't calculated. Intensities are areas, averaged over directions and for a mole of the formula as it's written. A relative one has the largest as 100, and is null where symmetry forbids the line. Brackets give the direction of the field that is absorbed. Only the main shares of the kinetic energy are given.", "The remaining notes are on the crystal's structure and ground state.", "The ground state's two gaps alone don't show whether spin–orbit coupling has inverted the bands.", "Without spin–orbit coupling, the gap in r²SCAN+rVV10 of a compound of Pb, Bi or Po can be far wider than the real one, as it is in PbTe and Bi₂Te₃.", "With spin–orbit coupling a gap in r²SCAN+rVV10 is usually too narrow, unless the bands are inverted, so it needn't be nearer the real one than the gap without."], "caution": "Some of these results are doubtful; see the notes after them.", "structure": {"cell": {"a": 4.366, "c": 24.413}, "sites": [["Bi", "2d", "1/3", "2/3", 0.152], ["Bi", "2d", "1/3", "2/3", 0.416], ["Mg", "1a", 0, 0, 0], ["Te", "1b", 0, 0, 0.5], ["Te", "2c", 0, 0, 0.2219], ["Te", "2d", "1/3", "2/3", 0.6547], ["Te", "2d", "1/3", "2/3", 0.9342]], "relaxed_in": "r²SCAN+rVV10", "starting_structure": "a calculated one, made by putting other elements into a structure from the Materials Project or the Crystallography Open Database and relaxing it with the learned potential PET-OMat"}, "values": {"infrared_active_lines": 12, "strongest_line_cm-1": 73, "its_intensity_km_per_mol": 1714, "total_intensity_km_per_mol": 6101, "highest_polar_longitudinal_frequency_cm-1": 234, "lines": [{"frequency_cm-1": 15, "symmetry": "Eu (⊥ c)", "relative_intensity": 0, "raman_active": false, "kinetic_energy": "Bi 57%, Te 42%"}, {"frequency_cm-1": 21, "symmetry": "A2u (∥ c)", "relative_intensity": 0, "raman_active": false, "kinetic_energy": "Te 51%, Bi 48%"}, {"frequency_cm-1": 27, "symmetry": "Eg", "relative_intensity": null, "raman_active": true, "kinetic_energy": "Bi 63%, Te 37%"}, {"frequency_cm-1": 38, "symmetry": "Eg", "relative_intensity": null, "raman_active": true, "kinetic_energy": "Bi 71%, Te 29%"}, {"frequency_cm-1": 43, "symmetry": "A1g", "relative_intensity": null, "raman_active": true, "kinetic_energy": "Bi 52%, Te 48%"}, {"frequency_cm-1": 55, "symmetry": "Eu (⊥ c)", "relative_intensity": 78, "raman_active": false, "kinetic_energy": "Te 62%, Bi 36%", "motion": "stretches Bi–Te"}, {"frequency_cm-1": 59, "symmetry": "A1g", "relative_intensity": null, "raman_active": true, "kinetic_energy": "Bi 54%, Te 46%"}, {"frequency_cm-1": 65, "symmetry": "Eg", "relative_intensity": null, "raman_active": true, "kinetic_energy": "Te 80%, Bi 20%", "motion": "stretches Bi–Te"}, {"frequency_cm-1": 73, "symmetry": "Eu (⊥ c)", "relative_intensity": 100, "raman_active": false, "kinetic_energy": "Te 64%, Bi 36%", "motion": "stretches Bi–Te"}, {"frequency_cm-1": 90, "symmetry": "A2u (∥ c)", "relative_intensity": 9, "raman_active": false, "kinetic_energy": "Te 86%", "motion": "stretches Bi–Te"}, {"frequency_cm-1": 101, "symmetry": "Eu (⊥ c)", "relative_intensity": 46, "raman_active": false, "kinetic_energy": "Te 81%", "motion": "stretches Bi–Te"}, {"frequency_cm-1": 105, "symmetry": "Eu (⊥ c)", "relative_intensity": 0, "raman_active": false, "kinetic_energy": "Te 90%"}, {"frequency_cm-1": 107, "symmetry": "Eg", "relative_intensity": null, "raman_active": true, "kinetic_energy": "Te 76%, Bi 24%", "motion": "stretches Bi–Te"}, {"frequency_cm-1": 110, "symmetry": "Eg", "relative_intensity": null, "raman_active": true, "kinetic_energy": "Te 78%, Bi 22%", "motion": "stretches Bi–Te"}, {"frequency_cm-1": 116, "symmetry": "A2u (∥ c)", "relative_intensity": 5, "raman_active": false, "kinetic_energy": "Te 98%", "motion": "stretches Bi–Te"}, {"frequency_cm-1": 118, "symmetry": "A1g", "relative_intensity": null, "raman_active": true, "kinetic_energy": "Te 100%"}, {"frequency_cm-1": 139, "symmetry": "A2u (∥ c)", "relative_intensity": 17, "raman_active": false, "kinetic_energy": "Te 56%, Bi 42%", "motion": "stretches Bi–Te"}, {"frequency_cm-1": 147, "symmetry": "A2u (∥ c)", "relative_intensity": 0, "raman_active": false, "kinetic_energy": "Te 53%, Bi 47%", "motion": "stretches Bi–Te"}, {"frequency_cm-1": 149, "symmetry": "A1g", "relative_intensity": null, "raman_active": true, "kinetic_energy": "Te 54%, Bi 46%", "motion": "stretches Bi–Te"}, {"frequency_cm-1": 150, "symmetry": "A1g", "relative_intensity": null, "raman_active": true, "kinetic_energy": "Te 53%, Bi 47%", "motion": "stretches Bi–Te"}, {"frequency_cm-1": 169, "symmetry": "Eu (⊥ c)", "relative_intensity": 60, "raman_active": false, "kinetic_energy": "Mg 87%", "motion": "stretches Mg–Te"}, {"frequency_cm-1": 220, "symmetry": "A2u (∥ c)", "relative_intensity": 39, "raman_active": false, "kinetic_energy": "Mg 93%", "motion": "stretches Mg–Te"}]}, "ground_state": {"method": "r²SCAN+rVV10", "program": "dft", "energy_above_hull_meV_per_atom": 4, "magnetic_order": "none"}, "notes_on_the_results": {"notes": ["The Born charges, as means over directions and each element's atoms, are 5.34 for Bi, 3.93 for Mg and −3.61 for Te. A line's dipole needn't follow from the mean Born charges, since their principal values run from 2.69 to 7.16 for Bi and from −5.60 to −0.83 for Te.", "The lowest vibration at Γ, at 15 cm⁻¹, is too near zero to tell whether the crystal would distort.", "Spin–orbit coupling more than halves the gap in r²SCAN+rVV10, so these values, which leave it out, may be far off."]}, "run_times": {"this_property": ["r²SCAN+rVV10 finite-difference Γ-point phonons with their ground state (12 atoms, 98 k-points): 99 s on 16 vCPUs (AMD EPYC).", "r²SCAN DFPT permittivity and Born charges with their ground state (12 atoms, 98 k-points, 200-point k-mesh for the density and further k-points of its own for the field's response): 2.6 min on 16 vCPUs (AMD EPYC).", "Together these used 68 vCPU-minutes."]}}